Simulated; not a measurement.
{"formula": "Na3Ca2PaO6", "space_group": "C2/m", "property": "effective masses", "method": {"name": "r²SCAN without spin–orbit coupling or phonons, as the bare bands' conductivity masses, averaged over each edge's carriers at 300 K", "program": "The DFT code and BoltzTraP2 26.3.1"}, "notes": ["A carrier's mass is the harmonic mean over directions.", "The distance to the next band is the least at one k-point, among the states within 0.1 eV of the edge.", "A density-of-states mass gives the effective density of states at 300 K, and can lie under the conductivity mass where a band isn't parabolic.", "In reality an actinide's 5f bands are much changed by spin–orbit coupling and by correlation, which are left out, so the figures for any edge that is made of them are only a rough guide.", "Coordinates of k are in the reciprocal axes of the conventional cell.", "The remaining notes are on the crystal's structure and ground state.", "Few compounds of Pa have been made, so a missing competing phase is likelier than usual.", "Where empty 5f levels set the gap, that in r²SCAN can be far narrower than a hybrid functional's, and we haven't tested it against measurement.", "With spin–orbit coupling a gap in r²SCAN is usually too narrow, so it needn't be nearer the real one than the gap without."], "caution": "Some of these results are doubtful; see the notes after them.", "values": {"electron_mass_mₑ": 24, "electron_masses_by_direction_mₑ": {"at 7° from [10−1]": 20, "along b": 22, "at 8° from [101]": 35}, "electron_density_of_states_mass_mₑ": 20, "effective_density_of_conduction_states_at_300_K_per_cm3": 2.2e+21, "conduction_bottom_at": "zone-boundary point k = (0, 1, 0.5)", "distance_to_the_next_conduction_band_eV": 0.56, "hole_mass_mₑ": 4.1, "hole_masses_by_direction_mₑ": {"along [101]": 3.3, "along b": 3.5, "along [10−1]": 7.0}, "hole_density_of_states_mass_mₑ": 6.5, "effective_density_of_valence_states_at_300_K_per_cm3": 4.2e+20, "valence_top_at": "zone-boundary point k = (0, 1, 0.5)", "distance_to_the_next_valence_band_eV": 0.0}, "structure": {"cell": {"a": 5.944, "b": 10.291, "c": 5.83, "beta": 109.97}, "sites": [["Na", "2a", 0, 0, 0], ["Na", "4g", 0, 0.3283, 0], ["Ca", "4h", 0, 0.1665, 0.5], ["Pa", "2d", 0, 0.5, 0.5], ["O", "4i", 0.2609, 0, 0.7131], ["O", "8j", 0.2284, 0.344, 0.7179]], "relaxed_in": "r²SCAN", "starting_structure": "a calculated one from the Alexandria database"}, "ground_state": {"method": "r²SCAN", "program": "dft", "energy_above_hull_meV_per_atom": 0, "magnetic_order": "none"}, "notes_on_the_results": {"on_the_method": {"known_error": "We have no test on bands as narrow as its electrons' and holes', whose masses depend strongly on the functional, and whose real carriers often hop as small polarons."}}, "run_times": {"this_property": ["r²SCAN single point with band energies (12 atoms, 4×4×4 k-mesh, bands at 94 k-points): 18 s on 4 vCPUs (Intel Xeon).", "r²SCAN single point with band energies, 4 runs (12 atoms, 4×4×4 k-mesh): from 10 s (bands at 288 k-points) to 33 s (bands at 320 k-points) on 16 vCPUs, summing to 85 s.", "BoltzTraP2, band interpolation and Boltzmann transport (12 atoms, 4 bands, 623 irreducible k-points): 7 s on 4 vCPUs (Intel Xeon).", "Together these used 24 vCPU-minutes."]}}